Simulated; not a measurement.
{"formula": "Mn3(PO4)2", "space_group": "P-1", "property": "orbital make-up of the electronic states", "method": {"name": "r²SCAN+U (U = 1.7 eV on Mn), with Löwdin's projections of the states", "program": "our DFT code", "known_error": "In our tests on eleven compounds of Cr to Ni, VASP's U, which acts on other orbitals than our DFT code's, gave the d states 1 to 9 points more of the valence edge, in one made the lowest empty state another band's, and moved the d states' centre up by up to 0.4 eV and the anion's p down by up to 0.6 in the five where those were compared, while another choice of orbitals often changes a share by 10 to 60% of itself."}, "notes": ["Our DFT code projects the states on free atoms' orbitals, made orthogonal by Löwdin's method, and our own script averages over energy, so counts and shares are approximate.", "A shell's centre is the mean energy of the middle 80% of its filled states, over all its element's atoms, and its marks are the means around their 10% and 90% points. Its count includes its share of the bonds, so a formally empty shell has one too.", "What a shell has below the lowest energy that is counted, as in the 2s bands of N, O and F, is left out, so its count can be short.", "Energies are from the valence-band top, and states are counted down to −12 eV. A shell may have gaps between its marks, so its centre is a mean and needn't be a level. Weight in a distant band can pull a mark far out, and the centre too.", "The U lowers the filled states of the shell that it acts on and raises the empty ones, so these figures depend on its size.", "The shares of the highest filled and the lowest empty state are means over any states that are degenerate with them. Those within 0.3 eV can differ, since a flatter band nearby can outweigh that state.", "The remaining notes are on the crystal's structure and ground state.", "In our tests on oxides of divalent Mn or Ni, the gap in r²SCAN with a U was mostly too narrow, by up to 1.8 eV.", "r²SCAN+U can choose the wrong magnetic order, or give one to a crystal that really has none."], "caution": "Some of these results are doubtful; see the notes after them.", "structure": {"cell": {"a": 5.089, "b": 5.285, "c": 6.606, "alpha": 74.77, "beta": 86.2, "gamma": 66.81}, "sites": [["Mn", "1a", 0, 0, 0], ["Mn", "2i", 0.2877, 0.248, 0.3094], ["P", "2i", 0.3573, 0.3681, 0.7809], ["O", "2i", 0.1517, 0.6767, 0.6917], ["O", "2i", 0.2477, 0.2356, 0.9889], ["O", "2i", 0.3416, 0.6393, 0.1813], ["O", "2i", 0.3821, 0.179, 0.6312]], "relaxed_in": "r²SCAN+U (U = 1.7 eV on Mn)", "starting_structure": "a calculated one from the Open Quantum Materials Database"}, "values": {"filled_shells": {"Mn 3d": {"electrons_per_atom": 5.2, "centre_eV": -2.38, "lower_mark_eV": -5.0, "upper_mark_eV": -0.5}, "P 3p": {"electrons_per_atom": 1.0, "centre_eV": -6.29, "lower_mark_eV": -7.2, "upper_mark_eV": -3.4}, "O 2p": {"electrons_per_atom": 5.1, "centre_eV": -4.06, "lower_mark_eV": -7.3, "upper_mark_eV": -1.4}}, "shares_within_0.3_eV_of_the_valence_band_top_percent": {"Mn 3d": 55, "O 2p": 39, "P 3p": 1, "the rest": 5}, "shares_within_0.3_eV_of_the_conduction_band_bottom_percent": {"Mn 3d": 19, "O 2p": 3, "P 3p": 1, "the rest": 78}, "shares_of_the_highest_filled_state_percent": {"Mn 3d": 52, "O 2p": 42, "the rest": 5}, "shares_of_the_lowest_empty_state_percent": {"Mn 3d": 13, "O 2p": 1, "the rest": 85}}, "ground_state": {"method": "r²SCAN+U", "program": "our DFT code", "energy_above_hull_meV_per_atom": 17, "magnetic_order": "antiferromagnetic", "kind_of_order_is_decided_in_this_method": false}, "notes_on_the_results": {"notes": ["The rest of the states lies in shells that aren't named, such as most elements' outer s, or in no orbital, as between the atoms. At the conduction-band bottom it is so large that the named shells are a poor description. Most metals' empty p shells aren't projected on, so their neighbours' counts and shares take in part of that weight.", "The remaining notes are on the crystal's structure and ground state.", "The crystal lies 17 meV per atom above another structure of this formula, a measured one (COD 1535059) in space group P2_1/c.", "The magnetic order is undecided, since the lowest states are too close to rank with confidence.", "The gap depends on the order: in r²SCAN+U and on the same k-points, another state, with a net moment of 5.0 μB per formula unit, has a gap that is 0.44 eV narrower."]}, "run_times": {"this_property": ["Our DFT code, r²SCAN+U single point with density of states (26 atoms, 90 k-points, 720-point k-mesh for the density of states, spin-polarised): 2.5 min on 16 vCPUs (Intel Xeon)."]}}